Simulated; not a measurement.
{"subject": "A step of wet etching: the Si–Si bond of Si(SiH₃)₂F–SiH₃, attacked in water by HF₂⁻, with 3 further water molecules", "context": "The cluster is a free molecule that stands for one site of silicon, with no lattice to hold it. The etchant is met in buffered and dilute HF. Clusters and etchants are crossed systematically, so this needn't be a workable etch, and one step's rate isn't a film's etch rate.", "cluster_smiles": "F[Si:1]([SiH3])([SiH3])[SiH3:2]", "etchant_smiles": "[F-:3].F", "numbered_atoms": "1 is the centre, 2 leaves it, and 3 or an atom like it attacks. Protons on N, O, S and halogens are free to move, so the names are of the starting forms.", "total_charge": -1, "method": {"search": "A learned potential (OrbMol-v2), with a correction for the solvent that we fitted to DFT, searched at random for the complexes, intermediates and saddles, with protons passing directly or by way of the other molecules. It kept only paths on which the named etchant breaks the named bond, though a water may bind the centre too, and which leave the cluster's other bonds whole. So an attack by another of the molecules, on another bond or on a capping group may be faster. Most of that search ran on a quicker network that we taught to copy the potential, which then refined the lowest. All structures are closed shells, so no path by way of radicals, or of the solid's own electrons and holes, was searched.", "structures_and_vibrations": "B3LYP-D4 in PySCF, in a C-PCM continuum of water with SMD's radii (but at least 2 Å for metals), then converged the lowest candidates, followed each saddle downhill to both its ends by relaxations in short steps, and gave the vibrations, by differences of its forces. Its basis is def2-SVP on H to F, and def2-TZVP on heavier atoms without the main groups' f functions, with diffuse functions on N, chalcogens and halogens. Every structure, vibration and energy here is from DFT or beyond. ", "energies": "Final energies are single points by PySCF, in the def2-TZVPD basis with density fitting, in SMD's continuum of water at 25 °C, with SMD18's radii for Br and I and at least 2 Å for each metal. Elements past Kr have def2's scalar-relativistic core potentials, and there is no other relativity, no spin–orbit coupling and no counterpoise correction. The second continuum is C-PCM, with 1.2 times the van der Waals radii (1.32 Å for H, and at least 2.4 Å for metals) and no surface tensions. The values in a vacuum are on the same structures. There most ions with two or more negative charges don't bind their last electrons, which only the basis holds in. CCSD(T) is a composite estimate of its basis limit in a vacuum, with ωB97M-V's solvation energy added: Hartree–Fock in quadruple zeta, MP2's correlation extrapolated from triple and quadruple zeta (both by PySCF), and Psi4's DLPNO-CCSD(T) less its local MP2 in triple zeta, with its normal cut-offs, but for a tight one on pairs and looser ones on triples. The bases are jun-cc-pV(n+d)Z for H, B to F and Al to Cl, cc-pwCVnZ for the d block, and aug-cc-pwCVnZ less its highest diffuse shell for the heavier p block, with core potentials from Cu on. The d block's outer cores and the heavier p block's d shells are correlated, and other cores are frozen. On 14 small reactions of ours, the local approximation was 0.014 eV (0.6% of their mean size) from canonical CCSD(T) on average, and at most 0.04 eV (3%), and bound every complex a little too weakly.", "charges_and_bond_orders": "Charges, Wiberg's bond orders (both in intrinsic atomic orbitals) and frontier levels are ωB97M-V's in SMD. Atoms are numbered by their lines in that point's own structure, and angles are in degrees.", "free_energies": "A free energy adds to each method's energy the zero-point and thermal terms of a rigid rotor and harmonic oscillator, with Grimme's free-rotor entropy for soft modes, at 1 mol/L. Each state is the lowest arrangement that was found for it, with no symmetry number or entropy of conformers, so values are for one bond. Changes of conformer and of hydrogen bonds, the moves of protons away from an intermediate's centre or within the reactants' and products' complexes, and a metal's uptake of water are all taken to be fast.", "barriers_and_rates": "The barrier is the largest rise in free energy along the path, from the separate reactants, their complex, or any intermediate that is reached before that rise's top. B3LYP-D4, with estimated thermal terms, judges which minima off the path are so reached. But where such a minimum seemed deep enough to raise the barrier, and its way in lay within about 30 kJ/mol of that top, ωB97M-V at 25 °C settles it for all methods. Every method's barrier is along the path that is lowest by ωB97M-V, which needn't be its own lowest. Rates are Eyring's, with no tunnelling or recrossing. The continuum is that of pure water at 25 °C at every temperature, which is a rough stand-in for a hot or concentrated bath, and its own entropy is counted in the energy. Bringing molecules together costs a gas's entropy here, so a barrier from the separate reactants probably grows too fast with temperature, by roughly 15 kJ/mol in 100 K, and these rates give no reliable activation energy."}, "known_errors": "These calculations missed their check against measurements, in every method. On 31 measured rates of molecules in water, ωB97M-V's barriers are 13 kJ/mol (17%) off on average, which is over a hundredfold in rate. It orders 49 of 53 clearly different pairs of molecules' rates rightly, but its differences are about as far off as the measured ones are large. Against 19 etch rates of Si, Ge and their compounds, each taken as one site's barrier, it's 27 kJ/mol (30%) off, and orders only 16 of 21 clear pairs rightly, so it doesn't predict selectivities. Its 22 activation energies are 30 kJ/mol (51%) too low on average. No molecule tested an oxidation, fluoride's attack on Si, or any bond of Si or Ge but Si–O, and nothing tested HfO₂, ZrO₂, a low-k film or any III–V compound but AlN. For Si–Si and Si–H bonds, ωB97M-V's barriers are 4 kJ/mol (5%) off on average against five etch rates of silicon, in baths with no oxidant. In our own tests, three new searches in place of the one, with an earlier and less thorough way of following them up, moved 102 barriers by 4 kJ/mol (6%) on average, 13 of them by over 10, and by at most 26. Converging and vibrating the structures again in a triple-zeta basis on every atom moved 21 smaller cases' barriers by 1.2 kJ/mol (1.4%) on average, and by at most 4. The forces leave out the grid's response. Adding it, on a finer grid, moved 34 structures' free energies by 0.3 kJ/mol on average (0.4% of a typical barrier), and by at most 3.", "separate_reactants": {"about": "The zero of every level is the cluster alone at 1 mol/L, and the etchant together with its waters at 1 mol/L, each in the continuum. The etchant's waters are arranged as in a further search, for forms with fewer hydrogen bonds, whose softer vibrations lower the free energy. ", "cluster": {"centre": "Si2", "centre's_charge": 0.55, "centre's_neighbours": [{"atoms": "Si2–Si5", "group": "SiH₃, which leaves", "length_ang": 2.353, "bond_order": 0.97, "charge": 0.38}, {"atoms": "Si2–F1", "group": "F", "length_ang": 1.655, "bond_order": 0.59, "charge": -0.59, "hydrogen_bonds_accepted": 0, "angle_from_the_leaving_atom": 108}, {"atoms": "Si2–Si3", "group": "SiH₃", "length_ang": 2.353, "bond_order": 0.97, "charge": 0.38, "angle_from_the_leaving_atom": 111}, {"atoms": "Si2–Si4", "group": "SiH₃", "length_ang": 2.353, "bond_order": 0.97, "charge": 0.38, "angle_from_the_leaving_atom": 111}], "highest_filled_eV": -9.659, "lowest_empty_eV": 0.557}, "etchant_with_its_waters": {"molecules": "HF₂⁻ + 3 H₂O", "highest_filled_eV": -11.33, "imaginary_modes_counted_as_real_per_cm": ["52i"]}}, "mechanism": "associative: the centre takes a new group, and the bond breaks afterwards", "lowest_path_found": [{"point": "the reactants' complex", "molecules": "Si₄H₉F + HF₂⁻ + 3 H₂O", "free_energy_at_25_C_kJ_per_mol": {"ωB97M-V": 23.1, "PBE0-D3(BJ)": 31.4, "r²SCAN-D4": 25.0, "LC-ωPBE-D3(BJ)": 30.2, "CCSD(T)": 32.3, "ωB97M-V in C-PCM": 26.4}, "energy_without_thermal_terms_by_ωB97M-V_kJ_per_mol": -51.1, "centre": "Si2", "centre's_charge": 0.55, "centre's_neighbours": [{"atoms": "Si2–Si5", "group": "SiH₃, which leaves", "length_ang": 2.348, "bond_order": 0.97, "charge": 0.39}, {"atoms": "Si2–F1", "group": "F", "length_ang": 1.678, "bond_order": 0.54, "charge": -0.62, "hydrogen_bonds_accepted": 0, "angle_from_the_leaving_atom": 104}, {"atoms": "Si2–Si3", "group": "SiH₃", "length_ang": 2.35, "bond_order": 0.97, "charge": 0.39, "angle_from_the_leaving_atom": 114}, {"atoms": "Si2–Si4", "group": "SiH₃", "length_ang": 2.348, "bond_order": 0.97, "charge": 0.39, "angle_from_the_leaving_atom": 115}]}, {"point": "held point 1", "what": "No lower saddle was found for this part, in which Si2–F6 forms. In its place this is the structure relaxed with Si2–F6 held apart, from which DFT falls to the bonded side when it's let go.", "force_left_on_that_bond_eV_per_ang": 0.13, "free_energy_at_25_C_kJ_per_mol": {"ωB97M-V": 52.4, "PBE0-D3(BJ)": 51.8, "r²SCAN-D4": 44.9, "LC-ωPBE-D3(BJ)": 55.1, "CCSD(T)": 61.7, "ωB97M-V in C-PCM": 52.3}, "energy_without_thermal_terms_by_ωB97M-V_kJ_per_mol": -15.7, "centre": "Si2", "centre's_charge": 0.55, "centre's_neighbours": [{"atoms": "Si2–Si5", "group": "SiH₃, which leaves", "length_ang": 2.355, "bond_order": 0.97, "charge": 0.37}, {"atoms": "Si2–F1", "group": "F", "length_ang": 1.663, "bond_order": 0.58, "charge": -0.6, "hydrogen_bonds_accepted": 0, "angle_from_the_leaving_atom": 106}, {"atoms": "Si2–Si3", "group": "SiH₃", "length_ang": 2.351, "bond_order": 0.96, "charge": 0.39, "angle_from_the_leaving_atom": 111}, {"atoms": "Si2–Si4", "group": "SiH₃", "length_ang": 2.351, "bond_order": 0.97, "charge": 0.4, "angle_from_the_leaving_atom": 112}, {"atoms": "Si2–F6", "group": "F", "length_ang": 3.276, "bond_order": 0, "charge": -0.68, "hydrogen_bonds_accepted": 2, "angle_from_the_leaving_atom": 102}]}, {"point": "intermediate 1", "what": "an adduct", "molecules": "Si₄H₉F₂⁻ + HF + 3 H₂O", "free_energy_at_25_C_kJ_per_mol": {"ωB97M-V": 22.9, "PBE0-D3(BJ)": 30.1, "r²SCAN-D4": 23.5, "LC-ωPBE-D3(BJ)": 30.1, "CCSD(T)": 37.6, "ωB97M-V in C-PCM": 19.3}, "energy_without_thermal_terms_by_ωB97M-V_kJ_per_mol": -51.9, "centre": "Si2", "centre's_charge": 0.59, "centre's_neighbours": [{"atoms": "Si2–Si5", "group": "SiH₃, which leaves", "length_ang": 2.344, "bond_order": 0.96, "charge": 0.38}, {"atoms": "Si2–F1", "group": "F", "length_ang": 1.723, "bond_order": 0.47, "charge": -0.66, "hydrogen_bonds_accepted": 0, "angle_from_the_leaving_atom": 99}, {"atoms": "Si2–Si3", "group": "SiH₃", "length_ang": 2.343, "bond_order": 0.96, "charge": 0.38, "angle_from_the_leaving_atom": 118}, {"atoms": "Si2–Si4", "group": "SiH₃", "length_ang": 2.344, "bond_order": 0.96, "charge": 0.38, "angle_from_the_leaving_atom": 117}, {"atoms": "Si2–F6", "group": "F", "length_ang": 2.117, "bond_order": 0.22, "charge": -0.65, "hydrogen_bonds_accepted": 2, "angle_from_the_leaving_atom": 81}]}, {"point": "saddle 1", "what": "Between the two ends of its descents, Si2–F7 forms, Si2–Si5 breaks, H20 moves from F7 to O9 and H24 moves from O9 to Si5.", "unstable_mode_per_cm": "76i", "that_mode_mostly_changes": ["O9–H20", "F7–H20", "Si2–F7"], "free_energy_at_25_C_kJ_per_mol": {"ωB97M-V": 82.7, "PBE0-D3(BJ)": 93.5, "r²SCAN-D4": 80.4, "LC-ωPBE-D3(BJ)": 105.9, "CCSD(T)": 103.7, "ωB97M-V in C-PCM": 80.7}, "energy_without_thermal_terms_by_ωB97M-V_kJ_per_mol": 11.0, "centre": "Si2", "centre's_charge": 1.13, "centre's_neighbours": [{"atoms": "Si2–Si5", "group": "SiH₃, which leaves", "length_ang": 3.591, "bond_order": 0.06, "charge": -0.26}, {"atoms": "Si2–F1", "group": "F", "length_ang": 1.643, "bond_order": 0.59, "charge": -0.6, "hydrogen_bonds_accepted": 0, "angle_from_the_leaving_atom": 168}, {"atoms": "Si2–Si3", "group": "SiH₃", "length_ang": 2.352, "bond_order": 0.94, "charge": 0.35, "angle_from_the_leaving_atom": 71}, {"atoms": "Si2–Si4", "group": "SiH₃", "length_ang": 2.351, "bond_order": 0.94, "charge": 0.34, "angle_from_the_leaving_atom": 70}, {"atoms": "Si2–F6", "group": "F", "length_ang": 1.651, "bond_order": 0.58, "charge": -0.6, "hydrogen_bonds_accepted": 0, "angle_from_the_leaving_atom": 92}, {"atoms": "Si2–F7", "group": "F", "length_ang": 2.823, "bond_order": 0.06, "charge": -0.6, "hydrogen_bonds_accepted": 2, "angle_from_the_leaving_atom": 90}], "other_changing_bonds": [{"atoms": "F7–H20", "length_ang": 1.155, "bond_order": 0.4}, {"atoms": "O9–H20", "length_ang": 1.198, "bond_order": 0.43}]}, {"point": "the products' complex", "molecules": "Si₃H₆F₃⁻ + SiH₄ + 3 H₂O", "free_energy_at_25_C_kJ_per_mol": {"ωB97M-V": -98.0, "PBE0-D3(BJ)": -63.5, "r²SCAN-D4": -82.8, "LC-ωPBE-D3(BJ)": -75.6, "CCSD(T)": -83.8, "ωB97M-V in C-PCM": -94.1}, "energy_without_thermal_terms_by_ωB97M-V_kJ_per_mol": -162.7, "centre": "Si2", "centre's_charge": 1.21, "centre's_neighbours": [{"atoms": "Si2–Si5", "group": "SiH₄, which leaves", "length_ang": 4.485, "bond_order": 0, "charge": 0.57}, {"atoms": "Si2–F1", "group": "F", "length_ang": 1.657, "bond_order": 0.58, "charge": -0.6, "hydrogen_bonds_accepted": 0}, {"atoms": "Si2–Si3", "group": "SiH₃", "length_ang": 2.353, "bond_order": 0.92, "charge": 0.3}, {"atoms": "Si2–Si4", "group": "SiH₃", "length_ang": 2.356, "bond_order": 0.92, "charge": 0.3}, {"atoms": "Si2–F6", "group": "F", "length_ang": 1.724, "bond_order": 0.48, "charge": -0.66, "hydrogen_bonds_accepted": 0}, {"atoms": "Si2–F7", "group": "F", "length_ang": 1.854, "bond_order": 0.36, "charge": -0.62, "hydrogen_bonds_accepted": 2}], "imaginary_modes_counted_as_real_per_cm": ["17i"]}], "barrier": {"at_25_C_kJ_per_mol": {"ωB97M-V": 82.7, "PBE0-D3(BJ)": 93.5, "r²SCAN-D4": 80.4, "LC-ωPBE-D3(BJ)": 105.9, "CCSD(T)": 103.7, "ωB97M-V in C-PCM": 80.7}, "range_over_the_methods_kJ_per_mol": 25.5, "that_range_as_percent_of_ωB97M-V's_barrier": 31, "by_ωB97M-V_it_runs": "from the separate reactants to saddle 1", "its_parts_by_ωB97M-V_kJ_per_mol": {"energy_in_a_vacuum": -35.7, "the_continuum": 46.7, "zero_point_energy": 5.2, "thermal_enthalpy": -6.9, "minus_T_times_entropy": 73.4}, "the_same_rise_by_the_structures'_B3LYP-D4_kJ_per_mol": 113.9}, "rates": [{"celsius": 25, "barrier_by_ωB97M-V_kJ_per_mol": 82.7, "log10_of_the_rate_per_second_with_1_mol_per_L_of_etchant": {"ωB97M-V": -1.7, "PBE0-D3(BJ)": -3.6, "r²SCAN-D4": -1.3, "LC-ωPBE-D3(BJ)": -5.8, "CCSD(T)": -5.4, "ωB97M-V in C-PCM": -1.3}, "log10_of_the_dilute_rate_constant_from_the_separate_reactants_by_ωB97M-V_L_per_mol_s": -1.7}, {"celsius": 80, "barrier_by_ωB97M-V_kJ_per_mol": 95.1, "log10_of_the_rate_per_second_with_1_mol_per_L_of_etchant": {"ωB97M-V": -1.2, "PBE0-D3(BJ)": -2.8, "r²SCAN-D4": -0.9, "LC-ωPBE-D3(BJ)": -4.6, "CCSD(T)": -4.3, "ωB97M-V in C-PCM": -0.9}}], "another_path": {"mechanism": "associative: the centre takes a new group, and the bond breaks afterwards", "points": ["the reactants' complex", "held point 1", "intermediate 1", {"point": "held point 2", "what": "No lower saddle was found for this part, in which Si2–Si5 breaks. In its place this is the structure relaxed with Si2–Si5 held apart, from which DFT falls to the bonded side when it's let go.", "force_left_on_that_bond_eV_per_ang": 0.1, "free_energy_at_25_C_kJ_per_mol": {"ωB97M-V": 83.0, "PBE0-D3(BJ)": 95.0, "r²SCAN-D4": 86.9, "LC-ωPBE-D3(BJ)": 107.6, "CCSD(T)": 100.3, "ωB97M-V in C-PCM": 79.4}, "energy_without_thermal_terms_by_ωB97M-V_kJ_per_mol": 12.6, "centre": "Si2", "centre's_charge": 1.14, "centre's_neighbours": [{"atoms": "Si2–Si5", "group": "SiH₃, which leaves", "length_ang": 3.817, "bond_order": 0.04, "charge": -0.26}, {"atoms": "Si2–F1", "group": "F", "length_ang": 1.638, "bond_order": 0.61, "charge": -0.59, "hydrogen_bonds_accepted": 0, "angle_from_the_leaving_atom": 163}, {"atoms": "Si2–Si3", "group": "SiH₃", "length_ang": 2.355, "bond_order": 0.94, "charge": 0.35, "angle_from_the_leaving_atom": 68}, {"atoms": "Si2–Si4", "group": "SiH₃", "length_ang": 2.355, "bond_order": 0.94, "charge": 0.34, "angle_from_the_leaving_atom": 68}, {"atoms": "Si2–F6", "group": "F", "length_ang": 1.647, "bond_order": 0.59, "charge": -0.6, "hydrogen_bonds_accepted": 0, "angle_from_the_leaving_atom": 96}]}, {"point": "intermediate 2", "what": "an intermediate with the bond broken and a new group on the centre", "molecules": "Si₃H₆F₂ + SiH₃⁻ + HF + 3 H₂O", "free_energy_at_25_C_kJ_per_mol": {"ωB97M-V": 81.4, "PBE0-D3(BJ)": 95.9, "r²SCAN-D4": 86.0, "LC-ωPBE-D3(BJ)": 107.5, "CCSD(T)": 100.9, "ωB97M-V in C-PCM": 77.8}, "energy_without_thermal_terms_by_ωB97M-V_kJ_per_mol": 11.4, "centre": "Si2", "centre's_charge": 1.13, "centre's_neighbours": [{"atoms": "Si2–Si5", "group": "SiH₃, which leaves", "length_ang": 4.079, "bond_order": 0, "charge": -0.28}, {"atoms": "Si2–F1", "group": "F", "length_ang": 1.641, "bond_order": 0.6, "charge": -0.59, "hydrogen_bonds_accepted": 0, "angle_from_the_leaving_atom": 162}, {"atoms": "Si2–Si3", "group": "SiH₃", "length_ang": 2.352, "bond_order": 0.94, "charge": 0.36, "angle_from_the_leaving_atom": 68}, {"atoms": "Si2–Si4", "group": "SiH₃", "length_ang": 2.352, "bond_order": 0.94, "charge": 0.35, "angle_from_the_leaving_atom": 68}, {"atoms": "Si2–F6", "group": "F", "length_ang": 1.648, "bond_order": 0.59, "charge": -0.6, "hydrogen_bonds_accepted": 0, "angle_from_the_leaving_atom": 98}]}, {"point": "saddle 2", "what": "Between the two ends of its descents, H20 moves from F7 to O9 and H24 moves from O9 to Si5.", "unstable_mode_per_cm": "755i", "that_mode_mostly_changes": ["Si5–H24", "O9–H24", "F7–H20", "O9–H20"], "free_energy_at_25_C_kJ_per_mol": {"ωB97M-V": 80.0, "PBE0-D3(BJ)": 90.6, "r²SCAN-D4": 77.6, "LC-ωPBE-D3(BJ)": 100.2, "CCSD(T)": 101.9, "ωB97M-V in C-PCM": 75.5}, "energy_without_thermal_terms_by_ωB97M-V_kJ_per_mol": 24.8, "note": "By ωB97M-V, with the thermal terms, it lies under a neighbouring minimum, and so is no barrier from that side.", "centre": "Si2", "centre's_charge": 1.14, "centre's_neighbours": [{"atoms": "Si2–Si5", "group": "SiH₃, which leaves", "length_ang": 4.126, "bond_order": 0, "charge": -0.11}, {"atoms": "Si2–F1", "group": "F", "length_ang": 1.639, "bond_order": 0.6, "charge": -0.59, "hydrogen_bonds_accepted": 0, "angle_from_the_leaving_atom": 177}, {"atoms": "Si2–Si3", "group": "SiH₃", "length_ang": 2.346, "bond_order": 0.94, "charge": 0.34, "angle_from_the_leaving_atom": 69}, {"atoms": "Si2–Si4", "group": "SiH₃", "length_ang": 2.346, "bond_order": 0.94, "charge": 0.35, "angle_from_the_leaving_atom": 70}, {"atoms": "Si2–F6", "group": "F", "length_ang": 1.648, "bond_order": 0.58, "charge": -0.6, "hydrogen_bonds_accepted": 0, "angle_from_the_leaving_atom": 84}], "other_changing_bonds": [{"atoms": "Si5–H24", "length_ang": 1.98, "bond_order": 0.41}, {"atoms": "F7–H20", "length_ang": 1.173, "bond_order": 0.38}, {"atoms": "O9–H20", "length_ang": 1.178, "bond_order": 0.46}, {"atoms": "O9–H24", "length_ang": 1.13, "bond_order": 0.51}], "other_imaginary_modes_counted_as_real_per_cm": ["7i"]}, "the products' complex"], "barrier_at_25_C_kJ_per_mol": {"ωB97M-V": 83.0, "PBE0-D3(BJ)": 95.9, "r²SCAN-D4": 86.9, "LC-ωPBE-D3(BJ)": 107.6, "CCSD(T)": 101.9, "ωB97M-V in C-PCM": 79.4}}, "net_reaction": {"about": "That bond's reaction with the neutral reagent, between separate molecules in the continuum with no explicit water, each at 1 mol/L but for water, which is pure. Against eight measured equilibria, ωB97M-V's net reactions are 28 kJ/mol (109%) too favourable for the four in which HF replaces a borate's OH, and 6 (47%) off on average for the rest. Against the NBS tables (Wagman et al., J. Phys. Chem. Ref. Data 11, Suppl. 2, 1982), ωB97M-V in SMD hydrates a lone HF 14 kJ/mol (43%) too weakly, and a water 4 kJ/mol (16%) too strongly, which by itself makes the side with HF too high.", "smiles": "F + F[Si]([SiH3])([SiH3])[SiH3] >> F[Si](F)([SiH3])[SiH3] + [SiH4]", "free_energy_at_25_C_kJ_per_mol": {"ωB97M-V": -130.2, "PBE0-D3(BJ)": -105.8, "r²SCAN-D4": -123.8, "LC-ωPBE-D3(BJ)": -113.7, "CCSD(T)": -124.0, "ωB97M-V in C-PCM": -131.6}, "energy_without_thermal_terms_by_ωB97M-V_kJ_per_mol": -122.4}, "other_saddles_or_held_points": {"about": "These are the structures' own B3LYP-D4 energies, with no thermal terms, above the reactants' complex. None is on the paths above.", "list": [{"between": ["intermediate 1", "an adduct"], "is_a_saddle": true, "energy_kJ_per_mol": 58.5, "changing_bonds_ang": ["Si–F 2.21", "F–H 1.22", "O–H 1.14"]}, {"between": ["the products' complex", "an intermediate with the bond broken and a new group on the centre"], "is_a_saddle": true, "energy_kJ_per_mol": 75.6, "changing_bonds_ang": ["Si–H 2.13", "O–H 1.18", "O–H 1.24", "O–H 1.06"]}, {"between": ["intermediate 1", "an intermediate with the bond broken and a new group on the centre"], "is_a_saddle": false, "energy_kJ_per_mol": 85.6, "changing_bonds_ang": ["Si–Si 3.82"]}]}, "starts_in_the_search": 8143, "doubts": ["Some of these results are doubtful; see the notes after them."], "series": ["Si–SiH₃, with F or SiH₃ on the centre, in which what changes is the number of SiH₃ groups on the centre", "MF with three M′H₃ groups, one of which leaves, in which what changes is the elements M and M′", "Si(SiH₃)₂F–SiH₃ with each etchant"], "structures_ang": {"the separate cluster": ["F -0.665 1.652 -1.387", "Si -0.177 0.442 -0.370", "Si -0.262 -1.583 -1.567", "Si 2.020 0.928 0.317", "Si -1.659 0.408 1.457", "H 0.639 -1.534 -2.748", "H 0.185 -2.668 -0.656", "H -1.647 -1.870 -2.024", "H 2.937 0.975 -0.852", "H 2.462 -0.149 1.241", "H 2.073 2.232 1.028", "H -1.228 -0.676 2.378", "H -1.630 1.705 2.182", "H -3.047 0.138 1.001"], "the reactants' complex": ["F 0.118 -1.642 3.298", "Si -0.058 -0.740 1.895", "Si 1.158 -1.961 0.297", "Si -2.377 -0.702 1.525", "Si 0.879 1.348 2.422", "F -0.344 0.653 -0.236", "F -1.570 2.686 -0.432", "O 1.052 -0.008 -3.809", "O -1.361 -0.526 -2.439", "O 1.849 1.499 -1.556", "H 1.751 -3.169 0.936", "H 2.269 -1.156 -0.271", "H 0.287 -2.417 -0.817", "H -2.725 -1.341 0.230", "H -2.902 0.688 1.524", "H -3.080 -1.451 2.605", "H 1.374 1.349 3.828", "H 2.031 1.657 1.537", "H -0.122 2.438 2.295", "H -1.064 1.833 -0.327", "H 1.442 0.537 -3.090", "H 0.182 -0.267 -3.432", "H -1.470 -1.468 -2.238", "H -1.024 -0.133 -1.600", "H 1.082 1.192 -1.019", "H 2.621 1.102 -1.124"], "held point 1": ["F 3.854 -0.563 0.643", "Si 2.237 -0.177 0.646", "Si 1.376 -0.903 -1.417", "Si 1.320 -1.209 2.549", "Si 2.147 2.171 0.805", "F -0.942 -0.966 0.621", "F -1.955 2.282 -1.263", "O -1.837 1.293 0.897", "O -2.312 -2.047 -1.260", "O -2.782 0.165 -2.896", "H 0.896 -2.306 -1.378", "H 0.298 -0.002 -1.888", "H 2.487 -0.835 -2.411", "H 0.841 -2.589 2.290", "H 2.422 -1.305 3.552", "H 0.247 -0.385 3.156", "H 2.927 2.791 -0.300", "H 0.738 2.626 0.709", "H 2.715 2.633 2.100", "H -1.911 1.850 -0.298", "H -1.458 0.327 0.799", "H -2.731 1.198 1.260", "H -1.735 -2.684 -1.708", "H -1.750 -1.661 -0.523", "H -2.481 0.920 -2.352", "H -2.609 -0.626 -2.334"], "intermediate 1": ["F 2.503 1.946 1.744", "Si 1.241 0.895 1.226", "Si -0.602 2.045 2.103", "Si 1.898 -1.055 2.348", "Si 1.610 0.983 -1.087", "F -0.312 -0.393 0.584", "F -2.618 2.302 -1.908", "O -0.045 -2.679 -0.741", "O -1.690 -1.874 -2.766", "O -2.382 0.079 -0.977", "H -1.358 1.183 3.053", "H -1.545 2.451 1.026", "H -0.216 3.282 2.842", "H 2.231 -2.139 1.384", "H 3.099 -0.846 3.207", "H 0.808 -1.562 3.226", "H 1.914 -0.371 -1.626", "H 0.410 1.488 -1.808", "H 2.753 1.869 -1.455", "H -2.494 1.374 -1.516", "H 0.892 -2.780 -0.966", "H -0.089 -1.844 -0.213", "H -1.168 -1.522 -3.503", "H -1.024 -2.234 -2.126", "H -1.614 -0.020 -0.357", "H -2.201 -0.580 -1.695"], "saddle 1": ["F -1.681 -1.359 2.490", "Si -0.200 -0.826 2.019", "Si 0.908 -2.649 1.028", "Si -0.451 1.434 1.420", "Si 2.741 0.342 0.321", "F 0.546 -0.725 3.488", "F -1.524 -1.061 -0.464", "O -0.926 1.747 -2.864", "O 0.280 -0.381 -1.811", "O -3.136 0.865 -1.471", "H 0.865 -2.706 -0.448", "H 0.243 -3.880 1.553", "H 2.317 -2.677 1.496", "H -1.707 1.906 2.079", "H -0.564 1.713 -0.023", "H 0.669 2.215 2.003", "H 3.230 1.766 0.089", "H 3.984 -0.402 -0.149", "H 3.008 0.271 1.816", "H -0.640 -0.755 -1.141", "H -1.092 1.670 -3.816", "H -1.788 1.528 -2.428", "H -0.044 0.460 -2.251", "H 1.015 -0.124 -1.157", "H -3.411 1.476 -0.771", "H -2.643 0.150 -1.007"], "the products' complex": ["F -2.136 -1.232 2.122", "Si -0.627 -0.800 1.590", "Si 0.744 -2.575 0.877", "Si -0.301 1.510 1.264", "Si 3.457 0.407 0.183", "F -0.024 -0.796 3.205", "F -1.341 -0.834 -0.121", "O -2.049 1.804 -2.820", "O -0.084 -0.202 -2.465", "O -3.608 0.529 -0.814", "H 1.743 -3.011 1.891", "H 1.494 -2.212 -0.357", "H -0.097 -3.760 0.539", "H 0.465 1.777 0.016", "H 0.424 2.174 2.382", "H -1.619 2.194 1.117", "H 3.966 1.784 0.393", "H 4.594 -0.546 0.150", "H 2.550 0.046 1.300", "H -0.469 -0.477 -1.606", "H -2.667 1.454 -2.143", "H -1.296 1.175 -2.777", "H 0.803 0.120 -2.241", "H 2.718 0.341 -1.100", "H -3.794 1.133 -0.079", "H -2.844 -0.004 -0.506"], "held point 2": ["F -2.385 -2.543 1.738", "Si -0.979 -1.704 1.700", "Si 0.644 -3.082 0.693", "Si -1.519 0.562 1.352", "Si 2.055 0.303 0.544", "F -0.555 -1.739 3.291", "F -1.861 -1.747 -1.099", "O -0.805 2.003 -2.755", "O -0.020 -0.488 -2.013", "O 0.430 3.423 -0.750", "H 1.948 -2.880 1.371", "H 0.792 -2.920 -0.767", "H 0.211 -4.486 0.963", "H -1.617 0.969 -0.062", "H -0.549 1.422 2.075", "H -2.855 0.759 1.989", "H 2.231 1.826 0.548", "H 3.501 -0.044 0.211", "H 2.144 0.115 2.052", "H -1.095 -1.201 -1.512", "H -0.422 2.303 -3.593", "H -0.370 2.555 -2.058", "H -0.315 0.408 -2.328", "H 0.577 -0.297 -1.229", "H 1.027 2.800 -0.290", "H -0.213 3.684 -0.072"], "intermediate 2": ["F -2.067 -1.384 2.126", "Si -0.497 -0.981 1.877", "Si 0.474 -2.699 0.597", "Si -0.404 1.351 1.580", "Si 2.965 0.219 0.083", "F 0.095 -1.210 3.398", "F -0.313 2.340 -2.732", "O -1.501 -0.661 -0.751", "O 0.631 0.209 -2.251", "O -2.669 1.693 -1.471", "H 1.441 -3.440 1.449", "H 1.168 -2.211 -0.613", "H -0.606 -3.640 0.191", "H -1.785 1.889 1.720", "H 0.139 1.756 0.268", "H 0.433 1.931 2.663", "H 4.050 -0.839 0.281", "H 2.094 -0.224 1.271", "H 3.679 1.351 0.821", "H 0.145 1.405 -2.518", "H -2.057 -1.403 -1.033", "H -2.029 0.153 -0.956", "H -0.084 -0.238 -1.730", "H 1.423 0.273 -1.617", "H -1.874 2.062 -1.915", "H -2.850 2.297 -0.735"], "saddle 2": ["F -1.369 -0.313 3.431", "Si -0.297 0.258 2.330", "Si 1.048 -1.508 1.571", "Si -1.377 1.761 0.888", "Si 2.321 1.537 -0.591", "F 0.636 1.168 3.339", "F -0.226 -0.901 -3.329", "O -2.015 -1.199 0.854", "O 0.355 1.352 -2.992", "O -1.372 -2.418 -1.501", "H 0.476 -2.805 2.022", "H 2.425 -1.392 2.119", "H 1.116 -1.500 0.091", "H -2.805 1.881 1.287", "H -1.300 1.297 -0.515", "H -0.757 3.111 0.979", "H 3.018 2.840 -0.242", "H 3.497 0.586 -0.470", "H 1.667 1.262 0.754", "H 0.054 0.224 -3.148", "H -1.774 -1.625 -0.008", "H -2.327 -1.924 1.416", "H -0.437 1.828 -2.686", "H 1.088 1.426 -2.136", "H -0.923 -1.839 -2.168", "H -0.723 -3.108 -1.295"]}, "notes_on_the_results": {"doubts": ["The structures' own method gives a barrier 31 kJ/mol higher, so ωB97M-V's own saddle may lie elsewhere."]}, "run_times": ["search by a learned potential (OrbMol-v2) plus a model of solvation (26 atoms): 528 s on 32 vCPUs (Intel Xeon).", "convergence of saddles, with the descents to their ends, by B3LYP-D4 in C-PCM water, in PySCF, 8 runs (26 atoms): 242 to 2,157 s each on 8 vCPUs (AMD EPYC, Intel Xeon).", "relaxation of the lowest candidates by B3LYP-D4 in C-PCM water, in PySCF, 4 runs (26 atoms): 355 to 437 s each on 8 vCPUs (AMD EPYC).", "vibrations by B3LYP-D4 in C-PCM water, in PySCF, 9 runs (14 to 26 atoms): 146 to 1,126 s each on 16 vCPUs (AMD EPYC, Intel Xeon).", "search by a learned potential (OrbMol-v2) plus a model of solvation, 3 runs (11 to 14 atoms): 17 to 333 s each on 16 vCPUs (AMD EPYC).", "relaxation of the lowest candidates by B3LYP-D4 in C-PCM water, in PySCF, 5 runs (2 to 14 atoms): 12 to 105 s each on 4 vCPUs (AMD EPYC).", "vibrations by B3LYP-D4 in C-PCM water, in PySCF, 4 runs (2 to 12 atoms): 7 to 189 s each on 4 vCPUs (AMD EPYC).", "search by a learned potential (OrbMol-v2) plus a model of solvation, 2 runs (2 to 5 atoms): 11 to 16 s each on 4 vCPUs (AMD EPYC).", "def2-TZVPD single points in PySCF, in four functionals in SMD water, and in ωB97M-V also in C-PCM and a vacuum, 13 runs (2 to 26 atoms): 11 to 992 s each on 4 vCPUs (AMD EPYC, Intel Xeon)."]}